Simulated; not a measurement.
{"material": "amorphous C₉₁H₉ at 3.365 g/cm³", "nominal_atomic_percent": {"C": 91.0, "H": 9.0}, "how_its_cells_were_made": "Learned potentials (NEPs) cooled 6 melts of about 109 atoms (starting temperature 4000 K) at 35 K/ps, at the stated density. Of several coolings of each, the amorphous one of lowest energy was annealed by the learned potential PET-MAD. The amorphous ones were 1 from NEP89. VASP, in r²SCAN+rVV10 without spin, then relaxed each glass's atoms at 0 K. Springs hindered gas molecules from forming while it was hot. The density is an input. So fast a quench leaves far more dangling bonds than a real film has, and the composition may really crystallise or unmix.", "cell": "Number 1 of 1. One cell's values scatter about the glass's.", "atoms_in_the_cell": {"C": 99, "H": 10}, "structure": {"method": "A learned potential's quench, last relaxed in r²SCAN+rVV10 by our DFT code.", "cubic_cell_side_angstrom": 8.396, "positions_angstrom": {"C": [[6.23, 6.27, 5.64], [2.65, 0.1, 0.78], [1.42, 4.92, 3.26], [5.27, 7.79, 3.4], [7.53, 7.5, 7.59], [4.92, 7.53, 7.43], [3.02, 3.5, 5.05], [2.9, 5.19, 3.43], [1.84, 0.64, 4.08], [1.15, 3.25, 6.65], [1.83, 3.12, 7.76], [6.39, 1.32, 7.1], [1.04, 3.7, 4.09], [3.95, 8.35, 5.48], [4.92, 6.35, 3.54], [0.37, 5.93, 3.52], [5.54, 4.3, 2.16], [2.83, 1.52, 0.63], [0.46, 7.56, 5.41], [3.55, 6.31, 4.14], [5.72, 2.14, 1.08], [4.04, 1.43, 7.79], [5.87, 4.14, 4.37], [2.82, 2.49, 2.93], [7.73, 8.13, 3.3], [6.04, 3.51, 5.72], [5.34, 8.34, 4.77], [2.43, 8.11, 7.73], [0.79, 1.38, 3.41], [7.12, 4.33, 2.28], [7.12, 2.0, 1.61], [4.28, 5.11, 6.59], [3.79, 0.02, 7.02], [7.1, 3.63, 3.58], [1.74, 7.94, 4.82], [7.47, 3.93, 5.88], [7.81, 3.31, 1.3], [4.95, 3.58, 3.42], [3.46, 3.73, 3.67], [2.86, 4.59, 1.36], [0.4, 1.33, 8.32], [8.1, 3.4, 4.57], [3.07, 7.34, 4.86], [0.5, 5.61, 1.14], [3.13, 1.13, 3.61], [1.46, 4.56, 1.72], [7.46, 5.99, 7.5], [3.42, 2.43, 5.71], [3.89, 7.98, 1.3], [6.59, 7.77, 2.75], [7.79, 7.7, 0.66], [7.96, 1.65, 4.2], [8.1, 3.17, 6.98], [3.47, 5.58, 2.06], [1.57, 5.55, 7.29], [4.26, 0.24, 2.59], [3.5, 2.29, 1.66], [4.78, 1.61, 2.14], [8.03, 0.77, 1.12], [0.08, 5.16, 8.2], [1.43, 2.3, 0.44], [6.37, 8.2, 6.93], [6.9, 2.17, 3.15], [6.07, 2.02, 5.75], [6.48, 7.81, 5.48], [5.43, 2.12, 3.38], [1.45, 6.95, 7.73], [5.93, 5.66, 4.35], [4.81, 7.38, 0.5], [7.82, 5.68, 2.2], [0.42, 0.37, 2.35], [1.55, 7.93, 1.71], [4.93, 5.65, 2.14], [7.65, 3.87, 8.27], [5.7, 6.37, 0.99], [1.35, 2.65, 2.99], [3.72, 3.54, 0.85], [5.26, 1.42, 4.68], [7.75, 8.39, 4.75], [1.7, 3.97, 5.47], [3.97, 2.73, 7.02], [5.26, 3.61, 0.91], [5.46, 1.38, 8.29], [0.23, 6.06, 5.16], [6.02, 4.16, 8.12], [0.45, 7.76, 6.91], [3.15, 3.59, 7.87], [0.89, 3.17, 1.63], [1.21, 0.56, 7.29], [1.43, 5.42, 5.81], [0.83, 7.02, 0.78], [5.24, 6.18, 6.85], [7.48, 5.54, 6.02], [6.09, 5.64, 8.04], [3.83, 1.32, 4.91], [7.76, 1.81, 7.34], [3.08, 5.06, 7.52], [5.14, 3.83, 6.85], [6.93, 6.89, 1.63]], "H": [[5.68, 0.43, 0.35], [0.8, 6.88, 3.33], [1.43, 1.23, 6.48], [6.83, 5.89, 3.84], [7.04, 1.8, 5.39], [2.06, 7.43, 2.51], [3.99, 5.1, 5.55], [2.29, 5.94, 5.51], [3.13, 6.58, 1.81], [3.41, 5.68, 8.35]]}}, "density": {"method": "It's an input.", "g_per_cm3": 3.37}, "pressure": {"method": "The static pressure at that density, in r²SCAN+rVV10 by our DFT code.", "known_error": "It was within 1.5 GPa of VASP's in 19 films. It depends on the quench, and isn't a prediction of a deposited film's stress.", "caution": "Some of these results are doubtful; see the notes after them.", "gpa": 33.7, "notes_on_the_results": {"caution": ["At this density the quenched network is strongly compressed, so the values below aren't those of a film that is free of stress."]}}, "thermal_conductivity": {"method": "Calculated by the harmonic theory of Allen and Feldman, in r²SCAN+rVV10 without spin, by our plane-wave PAW DFT code. That relaxed the cell's atoms again at its volume, to 0.003 eV/Å, and found its force constants by perturbation theory, at 500 eV and the k-point (¼, ¼, ¼). They were interpolated to 4×4×4 wavevectors. The long-ranged forces of the Born charges are left out in this cell, where the filled and empty levels at that k-point, which may be a defect's, lie within 0.5 eV, and the levels there are smeared by 0.05 eV. A mode's diffusivity sums its couplings to the others by the heat flux, and we gave that sum's delta function a Gaussian's standard deviation of 3.2 meV, which is four spacings of the lower half of the modes. The modes have Bose–Einstein statistics, and the structure is frozen at every temperature. Anharmonicity, the long free paths of sound waves, any electrons' heat and a film's interfaces are left out.", "known_error": "It failed its check, and can read far too low. For 17 films of silicon nitride, silicon and carbon at room temperature, it gave a median 0.7 of the measured value, and 0.4 to 1.0 for eight in ten. It told them apart no better than one constant does. Hydrogenated silicon came out at a third of the measured value, and a bulk diamond-like carbon at under a tenth. Three carbon films read 0.8 to 1.5 at room temperature, and 0.4 to 0.9 at 100 K.", "cautions": ["Some of these results are doubtful; see the notes after them."], "at_300_k_w_per_m_k": 2.59, "along_x_y_and_z_at_300_k_w_per_m_k": [2.69, 2.43, 2.65], "by_temperature_w_per_m_k": {"100 K": 0.496, "150 K": 1.02, "200 K": 1.58, "250 K": 2.11, "300 K": 2.59, "400 K": 3.33, "500 K": 3.85, "600 K": 4.2}, "notes_on_the_results": {"cautions": ["In this cell, halving or doubling the Gaussian changes the value at 300 K by 23%.", "In this cell, halving or doubling the Gaussian changes the value at 100 K by 61%."]}}, "notes_on_the_results": {"remarks": ["5 of the 6 melts ended with crystallites or stacked layers, and are left out."]}, "run_times": ["r²SCAN+rVV10 relaxation, perturbation theory and Allen–Feldman sums in our DFT code (109 atoms): 310 s on 16 vCPUs (AMD EPYC)."]}